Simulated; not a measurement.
{"formula": "ZrMnPd14", "space_group": "P4/mmm", "property": "relaxed structure and formation energy", "method": {"name": "r²SCAN", "program": "dft", "known_error": "On magnetic metals in our tests, it missed measured formation enthalpies by 0.08 eV per atom and volumes by 2% on average. Its competing phases and elements may have used any of our builds. Put on one zero, their energies agreed within 0.13 meV per atom in nine of ten, but about one magnetic run in fifty ended in another state."}, "notes": ["A learned potential took the relaxation's first steps, and DFT finished it. No distortion of lower symmetry was looked for, except any that an order of spins or orbitals brings, so the crystal may be unstable against one.", "The hull is built from a list of measured and predicted phases of these elements, in the same method. Most of those were relaxed by a learned potential and then loosely by DFT, which in a few left the potential's cell as it was.", "In our tests the cohesive energies of 22 transition metals missed by 0.4 eV per atom on average, and a compound carries its elements' errors in proportion.", "The states at the Fermi level are averaged over about 0.1 eV.", "A label such as Pd1 counts that element's sites, in the structure's order.", "The formation energy is relative to ω-Zr (lower in r²SCAN than its usual form), antiferromagnetic δ-Mn (lower in r²SCAN than its usual form) and fcc Pd (ferromagnetic in r²SCAN, unlike the real metal; the moments lower that metal by about 10 meV per Pd atom).", "Our list of phases has no other structure of this formula, so none was compared.", "r²SCAN can give a metal moments that are too large, or that the real one lacks, and can choose the wrong order."], "caution": "Some of these results are doubtful; see the notes after them.", "values": {"formation_energy_eV_per_atom": -0.322, "energy_above_hull_meV_per_atom": 24, "cohesive_energy_eV_per_atom": 4.47, "band_gap_eV": 0.0, "states_at_fermi_level_per_eV_per_atom": 0.85, "unenhanced_sommerfeld_coefficient_mJ_per_K2_per_mol_of_atoms": 2.0, "density_g_per_cm3": 11.16, "volume_Å3_per_atom": 15.21, "magnetic_order": "ferromagnetic", "kind_of_order_is_decided_in_this_method": false, "net_moment_μB_per_formula_unit": 5.67, "dimensions_of_bonding": 3, "is_polar": false, "nearest_neighbours_Å": {"Mn–Pd": 2.77, "Pd–Pd": 2.77, "Zr–Pd": 2.77}, "neighbours": {"Zr": "12 Pd (8 at 2.77 and 4 at 2.78 Å) [cuboctahedron]", "Mn": "12 Pd (8 at 2.77 and 4 at 2.78 Å) [cuboctahedron]", "Pd1, Pd2 and Pd3": "12 Pd at 2.78 to 2.79 Å [cuboctahedron]", "Pd4": "8 Pd at 2.77 Å, 2 Zr at 2.78 Å and 2 Mn at 2.78 Å [cuboctahedron]", "Pd5": "1 Mn at 2.77 Å, 10 Pd (2 at 2.77, 2 at 2.78 and 6 at 2.79 Å) and 1 Zr at 2.77 Å [cuboctahedron]"}, "shortest_distances_of_other_pairs_Å": {"Zr–Mn": 3.93}, "lowest_mixture_of_other_formulas": [{"formula": "ZrPd8", "space_group": "I4/mmm", "share_of_atoms": 0.562, "formation_energy_eV_per_atom": -0.439, "structure_is_by_analogy": true}, {"formula": "MnPd7", "space_group": "Fm-3m", "share_of_atoms": 0.25, "formation_energy_eV_per_atom": -0.198, "structure_is_from": "OQMD"}, {"formula": "MnPd5", "space_group": "Cmmm", "share_of_atoms": 0.188, "formation_energy_eV_per_atom": -0.261, "structure_is_by_analogy": true}], "energy_above_that_mixture_meV_per_atom": 24}, "structure": {"cell": {"a": 5.564, "c": 7.862}, "sites": [["Zr", "1a", 0, 0, 0], ["Mn", "1c", 0.5, 0.5, 0], ["Pd", "1b", 0, 0, 0.5], ["Pd", "1d", 0.5, 0.5, 0.5], ["Pd", "2e", 0, 0.5, 0.5], ["Pd", "2f", 0, 0.5, 0], ["Pd", "8r", 0.2505, 0.2505, 0.248]], "relaxed_in": "r²SCAN", "before_relaxation": {"source": "a calculated one from the Alexandria database", "space_group": "P4/mmm", "cell": {"a": 5.629, "c": 7.886}, "sites": [["Zr", "1a", 0, 0, 0], ["Mn", "1c", 0.5, 0.5, 0], ["Pd", "1b", 0, 0, 0.5], ["Pd", "1d", 0.5, 0.5, 0.5], ["Pd", "2e", 0, 0.5, 0.5], ["Pd", "2f", 0, 0.5, 0], ["Pd", "8r", 0.2512, 0.2512, 0.2476]]}}, "notes_on_the_results": {"notes": ["The magnetic order is undecided, since the lowest states are too close to rank with confidence."]}, "run_times": {"relaxation_and_ground_state": ["The learned potential PET-OMat, first guess at the structure, which DFT may not use (16 atoms): 12 s on 4 vCPUs (Intel Xeon).", "r²SCAN single point, 2 runs (16 atoms, spin-polarised): 23 s (36 k-points) and 40 s (192 k-points, light settings) on 4 vCPUs (Intel Xeon).", "r²SCAN single point, 14 runs (spin-polarised): from 15 s (16 atoms, 250 k-points, light settings) to 11 min (64 atoms, 288 k-points) on 16 vCPUs (Intel Xeon), summing to 23 min.", "r²SCAN relaxation, 2 runs (spin-polarised): 26 s (16 atoms, 150 k-points, 5 steps) and 21 min (64 atoms, 288 k-points, 4 steps) on 16 vCPUs (Intel Xeon).", "r²SCAN single point with band energies (16 atoms, 1,152 k-points, bands at 100 k-points, spin-polarised): 87 s on 16 vCPUs (Intel Xeon).", "Together these used 12 vCPU-hours."]}}